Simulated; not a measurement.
{"formula": "InTe", "space_group": "Pm-3m", "property": "electron–phonon coupling and superconductivity", "method": {"name": "An attempt at harmonic phonons and their coupling to the electrons by linear response in r²SCAN, without spin–orbit coupling", "program": "dft", "known_error": "In our tests, several metals that have been made had an imaginary phonon in PBEsol, and of the 48 that didn't, three had one in r²SCAN."}, "notes": ["The second relaxation and the linear response have no dispersion forces."], "caution": "The crystal's structure or ground state is in some doubt; see the notes after the results.", "structure": {"cell": {"a": 3.829}, "sites": [["In", "1a", 0, 0, 0], ["Te", "1b", 0.5, 0.5, 0.5]], "relaxed_in": "r²SCAN+rVV10", "starting_structure": "a calculated one from the Materials Project"}, "values": {"electron_phonon_coupling_lambda": null, "superconducting_temperature_K": null}, "ground_state": {"method": "r²SCAN+rVV10", "program": "dft", "energy_above_hull_meV_per_atom": 322, "magnetic_order": "none"}, "notes_on_the_results": {"notes": ["No value is given. In r²SCAN it has an imaginary harmonic phonon, of 3.8i meV at Γ. The crystal may distort, or be held by its atoms' own motion, or the functional may be wrong. A mode this small can also come from too few k-points. Over the three modes of that frequency, In has 55% of the atoms' mean square displacement and Te 45%. Of the mean square motion between In and its nearest neighbours (Te), 33% is along the bonds and the rest across them. The run stops at the first phonon past about 2.5i meV, so any that it hadn't reached may be more strongly imaginary. For the linear response, the crystal was first relaxed again in r²SCAN, where its volume is 2.3% larger.", "The remaining notes are on the crystal's structure and ground state.", "The crystal lies 322 meV per atom above another structure of this formula, one built by analogy with a form of InSe, in space group R3m."]}, "run_times": {"this_property": ["r²SCAN single point (2 atoms, 256 k-points): 6 s on 4 vCPUs (Intel Xeon Platinum 8259CL).", "r²SCAN relaxation, 2 runs (2 atoms, 4 steps): 6 s (3,456 k-points) and 10 s (1,458 k-points) on 4 vCPUs (Intel Xeon).", "r²SCAN DFPT electron–phonon coupling with its ground state, Boltzmann resistivity and Eliashberg equations, stopped early after an imaginary phonon (2 atoms, 1,458 k-points, 54-point q-mesh): 44 s on 16 vCPUs (AMD EPYC).", "Together these used 13 vCPU-minutes."]}}